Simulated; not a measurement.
{"formula": "Sc3Ru2Ge", "space_group": "P4/mmm", "property": "electric field gradients and quadrupole couplings", "method": {"name": "r²SCAN", "program": "dft", "known_error": "In our tests on 74 crystals, 83 quadrupole couplings of various elements lay typically 10% from the measured ones, and within 25% four times in five, though small ones can be far off."}, "notes": ["The gradients are for atoms at rest. Vzz is the tensor's principal value of largest size. A coupling is the size of eQVzz/h, for the isotope's tabulated quadrupole moment Q (Stone, IAEA, INDC(NDS)-0833, 2021). A site's number counts its element's sites in the structure's order."], "caution": "Some of these results are doubtful; see the notes after them.", "values": {"sites": {"Sc1": {"Vzz_1e21_V_per_m2": 0.39, "asymmetry": 0.0, "Vzz_axis": "along c (towards a neighbouring Sc)", "isotope": "45Sc", "quadrupole_coupling_size_MHz": 2.06, "highest_NQR_line_MHz": 0.441}, "Sc2": {"Vzz_1e21_V_per_m2": 0.24, "asymmetry": 0.0, "Vzz_axis": "along c (towards a neighbouring Sc)", "isotope": "45Sc", "quadrupole_coupling_size_MHz": 1.28, "highest_NQR_line_MHz": 0.275}, "Ru": {"Vzz_1e21_V_per_m2": 2.84, "asymmetry": 0.0, "isotope": "101Ru", "quadrupole_coupling_size_MHz": 31.5, "highest_NQR_line_MHz": 9.46}, "Ge": {"Vzz_1e21_V_per_m2": -2.4, "asymmetry": 0.0, "isotope": "73Ge", "quadrupole_coupling_size_MHz": 11.4, "highest_NQR_line_MHz": 1.9}}}, "structure": {"cell": {"a": 3.301, "c": 9.339}, "sites": [["Sc", "1a", 0, 0, 0], ["Sc", "2g", 0, 0, 0.3238], ["Ru", "2h", 0.5, 0.5, 0.1705], ["Ge", "1d", 0.5, 0.5, 0.5]], "relaxed_in": "r²SCAN", "starting_structure": "a calculated one from the Alexandria database"}, "ground_state": {"method": "r²SCAN", "program": "dft", "energy_above_hull_meV_per_atom": 23, "magnetic_order": "none"}, "notes_on_the_results": {"notes": ["At Sc1, a coarser mesh of k-points changes the gradient by 9%.", "At Ru and Ge, a coarser mesh of k-points may change the gradient by up to a quarter, or by 0.04 × 10²¹ V/m² where it is small."]}, "run_times": {"this_property": ["r²SCAN single point with electric field gradients (6 atoms, 3,888 k-points): 12 s on 16 vCPUs (AMD EPYC).", "r²SCAN single point with electric field gradients (6 atoms, 1,800 k-points): 17 s on 4 vCPUs (AMD EPYC).", "Together these used 4.3 vCPU-minutes."]}}